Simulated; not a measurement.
{"formula": "MgSb2H2F14", "space_group": "Pnma", "property": "effective masses", "method": {"name": "r²SCAN without spin–orbit coupling or phonons, as the bare bands' conductivity masses, averaged over each edge's carriers at 300 K", "program": "The DFT code and BoltzTraP2 26.3.1", "known_error": "We have no test on bands as narrow as its holes', whose masses depend strongly on the functional, and whose real carriers often hop as small polarons, while in our tests the electrons' masses of 12 semiconductors were 8% off HSE06's."}, "notes": ["A carrier's mass is the harmonic mean over directions.", "The distance to the next band is the least at one k-point, among the states within 0.1 eV of the edge.", "A density-of-states mass gives the effective density of states at 300 K, and can lie under the conductivity mass where a band isn't parabolic.", "Spin–orbit coupling splits a degenerate valence top, and can make the holes' density-of-states mass lighter.", "Values are capped at 50 mₑ. A heavier mass is only rough, and the interpolation's noise can make it far too light.", "Coordinates of k are in the reciprocal axes of the conventional cell.", "The remaining notes are on the crystal's structure and ground state.", "The gap of a halide in r²SCAN is typically 25 to 35% too narrow, by our tests."], "structure": {"cell": {"a": 12.873, "b": 12.352, "c": 6.717}, "sites": [["Mg", "4c", 0.0912, 0.25, 0.2764], ["Sb", "4a", 0, 0, 0], ["Sb", "4c", 0.3318, 0.25, 0.9666], ["H", "8d", 0.0865, 0.0932, 0.5728], ["F", "4c", 0.2196, 0.25, 0.79], ["F", "4c", 0.2368, 0.25, 0.1927], ["F", "4c", 0.4388, 0.25, 0.7763], ["F", "4c", 0.4412, 0.25, 0.1687], ["F", "8d", 0.0257, 0.027, 0.7247], ["F", "8d", 0.0637, 0.1361, 0.0692], ["F", "8d", 0.1208, 0.1331, 0.4693], ["F", "8d", 0.1285, 0.5671, 0.0189], ["F", "8d", 0.1679, 0.5991, 0.4841]], "relaxed_in": "r²SCAN", "starting_structure": "a measured one from the Crystallography Open Database"}, "values": {"electron_mass_mₑ": 1.0, "electron_masses_by_direction_mₑ": {"along b": 0.95, "along c": 0.98, "along a": 1.2}, "electron_density_of_states_mass_mₑ": 1.0, "effective_density_of_conduction_states_at_300_K_per_cm3": 2.5e+19, "conduction_bottom_at": "Γ", "distance_to_the_next_conduction_band_eV": 0.18, "hole_mass_mₑ": "over 50", "hole_masses_by_direction_mₑ": {"along b": "over 50", "along a": "over 50", "along c": "over 50"}, "hole_density_of_states_mass_mₑ": 38, "effective_density_of_valence_states_at_300_K_per_cm3": 5.9e+21, "valence_top_at": "zone-boundary point k = (0, 0, 0.5)", "distance_to_the_next_valence_band_eV": 0.0}, "ground_state": {"method": "r²SCAN", "program": "dft", "energy_above_hull_meV_per_atom": 4, "magnetic_order": "none"}, "notes_on_the_results": {"notes": ["The valence band comes within 0.02 eV of its top at Γ too.", "Holes, whose edge lies at the zone-boundary point k = (0, 0, 0.5): 290 mₑ along b, 410 along a and 630 along c, with a harmonic mean of 400. Their band comes within 0.02 eV of that edge at Γ, where the gap counts as direct. Their density-of-states mass, with all bands and valleys, is 38.1 mₑ. Two bands meet at the edge, to within 5 meV."]}, "run_times": {"this_property": ["r²SCAN single point with band energies, 9 runs (76 atoms, 8 k-points): from 12 s (bands at 1 k-point) to 5.2 min (bands at 160 k-points) on 16 vCPUs, summing to 17 min.", "BoltzTraP2, band interpolation and Boltzmann transport (76 atoms, 30 bands, 262 irreducible k-points): 9 s on 4 vCPUs (Intel Xeon).", "Together these used 4.7 vCPU-hours."]}}